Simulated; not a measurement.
{"material": "amorphous La₂O₃", "defect": "Fe in place of La", "method": "These results are calculated by density functional theory, in the hybrid HSE06 unless a key names another functional. The film is modelled by 6 periodic cells, with no surface, which were chosen from 9 for a low energy and a wide gap. First the learned potential PET-MAD-S 1.6 quenched them from the melt at about 400 K/ps, with springs to keep hot anions from pairing. r²SCAN then aged each by keeping whichever of over 100 local disturbances lowered it, and r²SCAN+rVV10 relaxed it to zero stress. Plain r²SCAN then relaxed its atoms once more. Each site is a random La atom of a cell. The film only relaxes about the defect, and isn't melted or annealed with it, so an impurity that was there during growth may be bonded otherwise. Our plane-wave PAW DFT code relaxed each charge at fixed volume and spin, first in r²SCAN (500 eV) from distorted starts and from the neighbouring charges' structures, and then in HSE06 (450 eV) from the best of those, at Γ. Spin–orbit coupling and zero-point motion are left out. Charged cells have Kumagai and Oba's correction, and vertical levels that of Gake et al., both in our own code, with the film's dielectric constants from perturbation theory in r²SCAN, at Γ in one to three of its cells.", "known_error": "In our tests, mostly on vacancies, H and main-group guests in oxides and nitrides, a site's thermodynamic level in HSE06 moved by 0.05 eV in VASP at the same structures (root mean square), by 0.2 in a cell four times as large, and by 0.2 with 60% more starts, which moved a mean of six sites by 0.1. Most hardly moved, and a few by 1 eV or more. Those starts moved HSE06's vertical levels by 0.4 eV, and formation energies in both HSE06 and r²SCAN by 0.2, apart from two sites in Si₃N₄. Where we compared them, HSE06's gaps of such cells lay from about 1.5 eV under measured ones (SiO₂ and AlN) to about 1 over (Nb₂O₅), so whether a level near an edge is in a real film's gap isn't settled.", "check_against_measurements": "In HSE06, eleven vertical levels in amorphous oxides were 0.9 eV from measured absorption, photoemission and detrapping energies (root mean square), which misses our bar of 0.6, though an absorption also has the attraction that these leave out. The error in a change was 1.2 eV, against 2.1 for predicting none. HSE06's thermodynamic levels in two silicate glasses failed against redox potentials in melts: under 80% of pairs were in order, and changes were worse than predicting none. A melt compensates each charge and these cells don't, and the errors follow the defect's charge, by about 1 eV for each unit.", "definitions": "A level is the Fermi level at which two relaxed charges are equal in energy, whatever barrier lies between them. A vertical level keeps the atoms of its first charge, and has no attraction between electron and hole. Each method's edges are its own highest filled and lowest empty levels of the same cell with nothing added. They can be tail states, and they and the film's own traps can lie on the miscoordinated atoms that a fast quench leaves. U is the level at which a charge gains an electron less that at which it loses one. It is given only at sites where every carrier is on or beside the defect, and the spin on the Fe changes in both steps with no bond between anions made or broken, so its mean needn't be the difference of the mean levels. A carrier counts as spread if under about half of it lies in a sphere of 15 atoms' volume. So small a cell can't hold a shallow, hydrogen-like state. A state with no unpaired electron is spin-restricted. Each method has its own state of each charge, which is the lowest that it found, except that one with a spread carrier has to be 0.7 eV lower to count, and one with a carrier trapped elsewhere 0.5 eV. Charges that weren't tried can be lower, as the film itself can trap further carriers. A bond is any contact within 0.45 Å of the covalent radii's sum that no third atom bridges at over 80°. Formation energies have the Fermi level at the method's own valence edge, and exchange atoms with bcc Fe and double hcp La. They leave out what the glass itself gained, where undoing the defect shows a gain. If the Fe held all the change, its formal valence would be the charge plus 3. An atom's spin or share is that in its Voronoi cell.", "charges_tried": ["+1", "0", "−1", "−2"], "site": "5 of 6", "place_angstrom": [1.58, 5.58, 10.2], "bonds_of_the_La_that_was_there_in_r2scan": "O at 2.33, O at 2.35, O at 2.35, O at 2.39, O at 2.45, O at 2.95 Å", "the_host_cells_atoms_by_number_of_bonds_in_r2scan": {"La": {"5": 8, "6": 17, "7": 15, "8": 2}, "O": {"3": 3, "4": 47, "5": 12, "6": 1}}, "structure_before_relaxing_made_from_the_r2scan_host": {"lattice_angstrom": [[12.421, 0.421, 0.186], [0.425, 12.312, 0.241], [0.185, 0.238, 12.143]], "positions_angstrom": {"La1": [4.16, 7.69, 5.84], "La2": [9.65, 11.9, 9.86], "La3": [10.95, 7.91, 4.19], "La4": [7.41, 8.99, 4.88], "La5": [1.46, 9.87, 4.12], "La6": [0.98, 8.54, 7.6], "La7": [1.62, 6.64, 2.17], "La8": [3.49, 9.17, 10.96], "La9": [10.35, 8.55, 9.67], "La10": [2.48, 11.75, 0.96], "La11": [3.89, 10.97, 7.68], "La12": [0.43, 1.17, 6.45], "La13": [2.88, 1.97, 9.9], "La14": [11.09, 0.85, 3.43], "La15": [5.96, 11.67, 10.76], "La16": [8.38, 11.49, 2.75], "La17": [4.83, 6.02, 12.04], "La18": [8.47, 5.75, 6.68], "La19": [6.52, 2.39, 9.13], "La20": [6.88, 8.6, 8.55], "La21": [10.77, 6.17, 0.32], "La22": [4.8, 8.68, 2.32], "La23": [4.47, 5.54, 8.35], "La24": [11.04, 4.44, 4.1], "La25": [4.81, 12.5, 3.65], "La26": [1.34, 4.95, 6.2], "La27": [11.62, 10.38, 1.04], "La28": [1.01, 11.6, 9.94], "La29": [7.2, 2.44, 3.92], "La30": [7.65, 8.65, 12.23], "La31": [7.83, 6.08, 2.73], "La32": [10.48, 10.85, 6.29], "La33": [9.29, 2.31, 6.63], "La34": [1.57, 3.12, 1.08], "La35": [8.09, 5.39, 10.48], "La36": [11.13, 4.41, 8.86], "La37": [4.08, 2.4, 6.28], "La38": [5.24, 2.47, 0.69], "La39": [7.07, 12.0, 6.69], "La40": [11.02, 2.14, 12.18], "La41": [4.62, 4.96, 3.65], "O42": [3.0, 7.71, 3.79], "O43": [6.21, 4.19, 10.94], "O44": [0.93, 1.55, 11.61], "O45": [8.65, 6.51, 12.48], "O46": [6.22, 6.57, 7.38], "O47": [10.91, 5.13, 6.61], "O48": [0.17, 11.58, 5.33], "O49": [8.94, 6.93, 8.77], "O50": [10.26, 6.12, 2.58], "O51": [5.58, 9.43, 6.55], "O52": [8.47, 3.92, 8.38], "O53": [4.4, 3.28, 8.46], "O54": [2.92, 3.92, 11.28], "O55": [3.86, 4.99, 5.91], "O56": [12.84, 6.0, 4.26], "O57": [6.54, 7.21, 10.6], "O58": [2.16, 9.82, 9.03], "O59": [6.74, 2.1, 6.32], "O60": [6.37, 0.97, 2.03], "O61": [1.81, 2.81, 5.64], "O62": [5.86, 7.16, 4.21], "O63": [1.36, 10.24, 11.85], "O64": [5.23, 9.75, 0.22], "O65": [5.13, 9.86, 9.39], "O66": [8.86, 0.67, 4.42], "O67": [4.46, 12.48, 5.9], "O68": [12.52, 8.84, 2.68], "O69": [11.47, 10.37, 8.65], "O70": [3.43, 11.86, 10.85], "O71": [0.65, 5.27, 0.39], "O72": [5.96, 6.87, 1.39], "O73": [3.56, 6.82, 10.21], "O74": [2.58, 9.47, 6.21], "O75": [9.76, 10.01, 4.17], "O76": [1.96, 0.55, 8.1], "O77": [4.83, 2.62, 4.08], "O78": [1.05, 4.01, 8.54], "O79": [11.15, 2.11, 8.19], "O80": [6.52, 4.14, 2.39], "O81": [6.75, 11.35, 4.43], "O82": [8.04, 13.15, 10.68], "O83": [10.39, 4.28, 11.19], "O84": [0.61, 11.32, 2.32], "O85": [4.95, 1.61, 10.93], "O86": [12.11, 9.07, 5.85], "O87": [11.63, 2.87, 2.13], "O88": [8.2, 9.97, 10.22], "O89": [8.64, 4.17, 4.69], "O90": [7.45, 9.22, 2.36], "O91": [10.29, 12.47, 1.75], "O92": [10.29, 8.6, -0.15], "O93": [3.28, 4.7, 1.86], "O94": [2.38, 6.64, 7.57], "O95": [11.16, 2.42, 5.19], "O96": [3.21, 1.4, 1.52], "O97": [11.44, 12.35, 11.29], "O98": [5.79, 12.6, 8.54], "O99": [9.22, 12.53, 7.67], "O100": [3.27, 7.61, 0.82], "O101": [3.46, 10.71, 2.91], "O102": [8.82, 7.14, 4.86], "O103": [11.84, 6.82, 9.96], "O104": [8.43, 9.8, 6.94], "Fe105": [1.58, 5.58, 10.2]}}, "gap_in_hse06_ev": 4.7, "gap_in_r2scan_ev": 3.69, "levels": [{"charges": "+1/0", "above_valence_edge_in_hse06_ev": 0.91, "below_conduction_edge_in_hse06_ev": 3.79, "above_valence_edge_in_r2scan_ev": 0.85}, {"charges": "0/−1", "above_valence_edge_in_hse06_ev": 3.05, "below_conduction_edge_in_hse06_ev": 1.65, "above_valence_edge_in_r2scan_ev": 2.48}, {"charges": "−1/−2", "above_valence_edge_in_hse06_ev": 3.98, "below_conduction_edge_in_hse06_ev": 0.72, "above_valence_edge_in_r2scan_ev": 3.09}], "vertical_levels": [{"from_charge": "+1", "to_charge": "0", "above_valence_edge_in_hse06_ev": 2.56, "below_conduction_edge_in_hse06_ev": 2.13}, {"from_charge": "0", "to_charge": "−1", "above_valence_edge_in_hse06_ev": 4.38, "below_conduction_edge_in_hse06_ev": 0.31}, {"from_charge": "−1", "to_charge": "0", "above_valence_edge_in_hse06_ev": 1.67, "below_conduction_edge_in_hse06_ev": 3.03}, {"from_charge": "−2", "to_charge": "−1", "above_valence_edge_in_hse06_ev": 2.14, "below_conduction_edge_in_hse06_ev": 2.56}], "u_by_charge_in_hse06_ev": {"0": 2.14, "−1": 0.93}, "states_in_hse06": [{"charge": "+1", "unpaired_electrons": 4, "carriers": "on or beside the defect", "lowest_of_the_charges_tried_at_fermi_levels": "below 0.91 eV", "formation_energy_in_r2scan_ev": 3.83, "correction_included_in_hse06_ev": -0.07, "bonds_of_the_added_Fe": "O at 1.84, O at 1.88, O at 1.88, O at 1.93, O at 1.98 Å", "atoms_with_most_spin": [{"atom": "Fe105", "spin": 3.54}, {"atom": "O73", "spin": 0.21, "from_the_added_atom_angstrom": 2.0, "bonds": "Fe at 1.98, La at 2.46, La at 2.50, La at 2.59 Å"}], "other_minima": [{"uncorrected_energy_over_this_in_hse06_ev": 0.12, "unpaired_electrons": 4}], "unpaired_electrons_tried_in_either_method": [0, 2, 4], "starts": {"HSE06": 2, "r²SCAN": 16}, "largest_force_ev_per_angstrom": 0.021, "relaxed_positions_of_atoms_that_moved_over_0.15_angstrom": {"La2": [9.66, 11.75, 9.87], "La9": [10.49, 8.38, 9.81], "La12": [0.61, 1.1, 6.33], "La13": [2.82, 2.13, 9.89], "La15": [5.77, 11.73, 10.68], "La17": [4.67, 6.0, 11.95], "La23": [4.17, 5.59, 8.34], "La26": [1.3, 5.11, 6.0], "La29": [7.24, 2.45, 4.08], "La30": [7.45, 8.65, 12.14], "La31": [7.78, 6.22, 2.66], "La33": [9.47, 2.32, 6.76], "La36": [11.39, 4.48, 8.92], "La39": [7.23, 12.01, 6.79], "O43": [6.26, 4.14, 11.13], "O45": [8.7, 6.65, 12.36], "O47": [11.23, 5.26, 6.69], "O49": [9.04, 6.84, 8.84], "O54": [2.77, 4.17, 11.22], "O56": [12.88, 5.89, 4.06], "O57": [6.32, 7.15, 10.53], "O61": [1.78, 2.96, 5.91], "O67": [3.74, 12.63, 5.77], "O69": [11.37, 10.16, 8.65], "O71": [0.75, 5.27, 0.22], "O73": [2.99, 6.66, 10.21], "O76": [1.93, 0.67, 8.2], "O78": [1.39, 4.28, 9.06], "O79": [11.42, 2.29, 8.18], "O80": [6.66, 4.22, 2.64], "O81": [6.71, 11.47, 4.56], "O82": [7.88, 12.96, 10.43], "O88": [8.43, 9.71, 10.2], "O89": [8.79, 4.04, 5.05], "O92": [10.65, 8.51, -0.12], "O94": [2.47, 6.78, 7.23], "O98": [5.63, 12.63, 8.39], "O99": [9.43, 12.46, 7.68], "O103": [12.35, 6.65, 10.16], "Fe105": [1.52, 5.38, 10.53]}}, {"charge": "0", "unpaired_electrons": 5, "carriers": "on or beside the defect", "lowest_of_the_charges_tried_at_fermi_levels": "above 0.91 eV and below 3.05 eV", "formation_energy_in_r2scan_ev": 4.68, "bonds_of_the_added_Fe": "O at 1.88, O at 1.91, O at 1.92, O at 1.94 Å", "atoms_with_most_spin": [{"atom": "Fe105", "spin": 4.17}, {"atom": "O78", "spin": 0.23, "from_the_added_atom_angstrom": 1.9, "bonds": "Fe at 1.88, La at 2.40, La at 2.59 Å"}, {"atom": "O103", "spin": 0.2, "from_the_added_atom_angstrom": 1.9, "bonds": "Fe at 1.92, La at 2.37, La at 2.78, La at 2.92, La at 3.14 Å"}, {"atom": "O73", "spin": 0.18, "from_the_added_atom_angstrom": 1.9, "bonds": "Fe at 1.91, La at 2.47, La at 2.48, La at 2.62 Å"}], "unpaired_electrons_tried_in_either_method": [1, 3, 5], "starts": {"HSE06": 3, "r²SCAN": 23}, "largest_force_ev_per_angstrom": 0.017, "relaxed_positions_of_atoms_that_moved_over_0.15_angstrom": {"La9": [10.39, 8.43, 9.76], "La12": [0.63, 1.08, 6.33], "La13": [2.89, 2.19, 9.99], "La15": [5.85, 11.65, 10.62], "La17": [4.66, 5.96, 11.98], "La23": [4.21, 5.59, 8.31], "La26": [1.25, 5.14, 5.99], "La28": [1.13, 11.78, 10.0], "La29": [7.22, 2.45, 4.08], "La30": [7.44, 8.63, 12.14], "La31": [7.77, 6.21, 2.66], "La33": [9.49, 2.32, 6.75], "La36": [11.48, 4.42, 8.95], "La39": [7.28, 12.01, 6.77], "O43": [6.39, 4.05, 11.06], "O45": [8.7, 6.64, 12.36], "O47": [11.2, 5.23, 6.74], "O54": [3.44, 3.76, 11.73], "O56": [12.78, 5.98, 4.1], "O57": [6.29, 7.11, 10.54], "O58": [2.12, 9.97, 8.97], "O59": [6.89, 2.07, 6.47], "O61": [1.73, 3.0, 5.92], "O67": [3.63, 12.64, 5.76], "O69": [11.33, 10.18, 8.62], "O71": [0.77, 5.26, 0.14], "O73": [3.05, 6.65, 10.22], "O76": [1.99, 0.71, 8.21], "O77": [4.87, 2.59, 4.24], "O78": [1.39, 4.19, 9.31], "O79": [11.45, 2.24, 8.19], "O80": [6.64, 4.23, 2.66], "O81": [6.71, 11.43, 4.58], "O82": [7.95, 12.98, 10.39], "O88": [8.27, 9.83, 10.22], "O89": [8.81, 4.03, 5.01], "O92": [10.57, 8.56, -0.13], "O93": [3.14, 4.82, 2.07], "O94": [2.42, 6.77, 7.28], "O98": [5.66, 12.57, 8.33], "O99": [9.46, 12.46, 7.68], "O103": [12.21, 6.92, 9.9], "Fe105": [1.4, 5.72, 10.41]}}, {"charge": "−1", "unpaired_electrons": 4, "carriers": "on or beside the defect", "lowest_of_the_charges_tried_at_fermi_levels": "above 3.05 eV and below 3.98 eV", "formation_energy_in_r2scan_ev": 7.16, "correction_included_in_hse06_ev": 0.17, "bonds_of_the_added_Fe": "O at 2.02, O at 2.04, O at 2.06, O at 2.06 Å", "atoms_with_most_spin": [{"atom": "Fe105", "spin": 3.67}], "other_minima": [{"uncorrected_energy_over_this_in_hse06_ev": 0.09, "unpaired_electrons": 4}], "unpaired_electrons_tried_in_either_method": [0, 2, 4], "starts": {"HSE06": 2, "r²SCAN": 19}, "largest_force_ev_per_angstrom": 0.032, "relaxed_positions_of_atoms_that_moved_over_0.15_angstrom": {"La9": [10.33, 8.41, 9.74], "La12": [0.63, 1.04, 6.31], "La13": [2.94, 2.18, 9.98], "La17": [4.67, 5.99, 12.0], "La18": [8.78, 5.71, 6.76], "La20": [6.74, 8.52, 8.51], "La23": [3.96, 5.55, 8.43], "La26": [1.23, 5.12, 6.06], "La28": [1.14, 11.84, 10.0], "La29": [7.23, 2.45, 4.09], "La30": [7.46, 8.63, 12.16], "La33": [9.51, 2.31, 6.76], "La36": [11.57, 4.37, 9.05], "La37": [3.92, 2.45, 6.32], "La39": [7.27, 11.99, 6.77], "O43": [6.4, 4.08, 11.06], "O45": [8.7, 6.62, 12.38], "O46": [5.68, 6.71, 7.51], "O47": [11.09, 5.24, 6.85], "O49": [8.78, 6.97, 8.77], "O54": [3.44, 3.79, 11.68], "O55": [3.71, 4.92, 5.87], "O57": [6.36, 7.14, 10.61], "O58": [2.11, 10.02, 8.98], "O59": [6.94, 2.05, 6.47], "O61": [1.67, 2.96, 5.83], "O67": [3.64, 12.65, 5.75], "O69": [11.31, 10.14, 8.59], "O73": [3.12, 6.73, 10.31], "O76": [2.02, 0.75, 8.18], "O77": [4.88, 2.6, 4.25], "O78": [1.46, 4.32, 9.0], "O79": [11.46, 2.16, 8.2], "O80": [6.63, 4.23, 2.67], "O81": [6.71, 11.45, 4.56], "O82": [7.98, 13.0, 10.4], "O89": [8.86, 4.03, 4.96], "O92": [10.51, 8.6, -0.15], "O93": [3.17, 4.81, 2.06], "O94": [2.34, 6.82, 7.26], "O98": [5.7, 12.56, 8.35], "O99": [9.47, 12.45, 7.67], "O103": [11.87, 6.7, 10.06], "Fe105": [1.36, 5.76, 10.44]}}, {"charge": "−2", "unpaired_electrons": 3, "carriers": "on or beside the defect", "lowest_of_the_charges_tried_at_fermi_levels": "above 3.98 eV", "formation_energy_in_r2scan_ev": 10.26, "correction_included_in_hse06_ev": 0.45, "bonds_of_the_added_Fe": "O at 1.83, O at 1.85, La at 3.31 Å", "atoms_with_most_spin": [{"atom": "Fe105", "spin": 3.02}], "other_minima": [{"uncorrected_energy_over_this_in_hse06_ev": 0.28, "unpaired_electrons": 5, "carriers": "some trapped elsewhere in the film"}, {"uncorrected_energy_over_this_in_hse06_ev": 0.28, "unpaired_electrons": 3, "carriers": "some trapped elsewhere in the film"}, {"uncorrected_energy_over_this_in_hse06_ev": 0.4, "unpaired_electrons": 5, "carriers": "some trapped elsewhere in the film"}], "unpaired_electrons_tried_in_either_method": [1, 3, 5], "starts": {"HSE06": 4, "r²SCAN": 22}, "largest_force_ev_per_angstrom": 0.01, "relaxed_positions_of_atoms_that_moved_over_0.15_angstrom": {"La13": [2.89, 2.18, 9.93], "La17": [4.58, 5.97, 11.99], "La23": [4.22, 5.59, 8.33], "La28": [1.12, 11.82, 9.98], "La30": [7.42, 8.6, 12.14], "La31": [7.79, 6.22, 2.66], "La36": [11.45, 4.38, 8.97], "O43": [6.32, 4.1, 11.05], "O45": [8.68, 6.63, 12.39], "O46": [6.03, 6.61, 7.43], "O47": [10.9, 5.12, 6.82], "O54": [3.33, 3.78, 11.63], "O56": [12.68, 6.08, 4.35], "O57": [6.32, 7.12, 10.56], "O58": [2.11, 10.02, 8.98], "O61": [1.84, 2.8, 5.42], "O69": [11.31, 10.21, 8.58], "O71": [0.45, 5.08, 0.96], "O72": [5.83, 6.79, 1.33], "O73": [3.15, 6.77, 10.19], "O76": [2.07, 0.67, 8.07], "O78": [1.21, 3.78, 8.22], "O80": [6.63, 4.23, 2.55], "O87": [11.52, 2.79, 2.19], "O89": [8.75, 4.09, 4.88], "O92": [10.56, 8.59, -0.14], "O93": [3.21, 4.81, 2.0], "O94": [2.42, 6.81, 7.26], "O103": [11.94, 6.66, 10.03], "Fe105": [1.32, 6.49, 10.06]}}]}